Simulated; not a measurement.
{"material": "P-6m2 NbN(10-10) on C2/m NbSb₂(20-1)", "family": "joints between two conductors", "design": {"substrate": "NbSb2", "film": "NbN P-6m2", "fit": 1}, "method": "One abrupt interface between two stoichiometric slabs in vacuum, at 0 K, with the film strained to the substrate. Indices are on the axes of each space group's standard setting. Each crystal was relaxed beforehand in r²SCAN+rVV10 in VASP. The learned potential PET-MAD ranked its faces and endings, and with D3 chose the arrangement, and but for magnetic metals and some other magnets set the film's thinning and inner displacements and each slab's far face, which DFT holds as they are. r²SCAN+rVV10 in our DFT code (PAW, 480 eV, dipole correction) relaxed up to 6 Å on each side of the interface, and the same atoms of each slab alone, for up to three pairs of endings. The values are those of the pair with the highest work of separation less the cost of its two cuts, which is the potential's less what the bare slabs gain in DFT.", "check_against_measurements": {"summary": "The works were compared with published values for 30 pairs. The 6 pairs of solid elements, whose values rest on estimated surface energies, were 0.27 J/m² off (root mean square), but the 24 of a metal on a carbide, nitride or boride, mostly measured as liquid drops and then raised by 28% (the median by which the solid metals' calculated surface energies exceed their liquids' measured surface tensions), were 1.3 J/m² too high on average, and their differences hardly beat predicting none (1.15 against 1.26 J/m²). The work functions of 41 faces, nearly all of elements, were 0.31 eV off, and 0.11 eV too low on average. Works between other compounds, and the distance, are unchecked. About a fifth of the library was added after this comparison: most of its magnets, ordered alloys and semimetals, every crystal of over 24 atoms, and those with Pr, Nd or a noble gas.", "properties": {"work of separation": {"bar": "missed, with an error in a change of 1.18 J/m², against a bar of 0.45 and 1.44 for predicting no change", "least_change_taken_as_resolved": "1.45 J/m²"}, "contact potential": {"bar": "missed, with an error in a change of 0.41 eV, against a bar of 0.30 and 0.82 for predicting no change", "least_change_taken_as_resolved": "0.45 eV"}}}, "warnings": ["Nothing tests how far the two crystals would react in time, or whether this interface could be grown. Other faces, endings or oxygen contents can give very different values."], "caution": "Some of these results are doubtful; see the notes after them.", "substrate": {"formula": "NbSb2", "space_group": "C2/m", "lattice_lengths_A": [10.262, 3.658, 8.371], "face": "(20-1)", "cells_in_the_ending": 1, "outer_planes_before_relaxing": "Sb, Sb at 0.3 Å, Nb at 1.0 Å, Nb at 2.1 Å", "on_the_relaxed_bare_face": "each element's outermost atom lies at a depth of 0.0 Å for Sb and 1.0 Å for Nb", "bare_work_function_eV": 4.83}, "film": {"formula": "NbN", "space_group": "P-6m2", "lattice_lengths_A": [2.948, 2.948, 2.873], "face": "(10-10)", "cells_in_the_ending": 1, "outer_planes_before_relaxing": "N, Nb at 0.9 Å, N at 2.6 Å", "on_the_relaxed_bare_face": "each element's outermost atom lies at a depth of 0.0 Å for N and 0.6 Å for Nb", "note": "The lattice lengths are the unstrained crystal's, and the bare levels the strained film's.", "bare_work_function_eV": 5.62}, "fit": "13 cells of NbN(10-10) on 4 of NbSb₂(20-1), with [1-21-1] along [1-32], in 106.9 Å² and 202 atoms; the film is strained by +0.2% and −3.1% in the plane and +0.9% along its normal", "values": {"work_of_separation_J_per_m2": 0.75, "shortest_distance_across_A": 2.15, "contact_potential_eV": 0.79}, "standard_errors": {}, "definitions": {"work_of_separation_J_per_m2": "The energy to part the interface into two relaxed slabs, with the film still strained.", "shortest_distance_across_A": "The shortest distance between an atom of the substrate and one of the film.", "contact_potential_eV": "The film's work function less the substrate's, on the bare faces that join."}, "search": ["the learned potential PET-MAD, with D3's dispersion, relaxed 32 placings, and has a work of separation of 1.02 J/m² for this one", "NbSb₂ ends, before relaxing and in one cell of its face, in Sb, Sb at 0.3 Å, Nb at 1.0 Å, Nb at 2.1 Å", "NbN ends, before relaxing and in one cell of its face, in N, Nb at 0.9 Å, N at 2.6 Å"], "other_endings": [], "bonding": "shortest distance across 2.15 Å (N–Sb, the film's atom first); contacts within 1.17 times their covalent radii and 0.7 Å of both atoms' shortest: N–Sb 5.6 per nm² at 2.15–2.31 Å, N–Nb 4.7 per nm² at 2.22–2.70 Å, Nb–Sb 0.9 per nm² at 3.07 Å", "structure": {"cell_A": [[-5.487, 7.305, 0.0], [-9.145, -7.305, 0.0], [0.0, 0.0, 40.32]], "symbols": "Sb Sb Nb Nb Sb Sb Sb Sb Nb Nb Sb Sb Sb Sb Nb Nb Sb Sb Sb Sb Nb Nb Sb Sb Sb Sb Nb Nb Sb Sb Sb Sb Nb Nb Sb Sb Sb Sb Nb Nb Sb Sb Sb Sb Nb Nb Sb Sb Sb Sb Nb Nb Sb Sb Sb Sb Nb Nb Sb Sb Sb Sb Nb Nb Sb Sb Sb Sb Nb Nb Sb Sb Nb N Nb N Nb N Nb N Nb N Nb N Nb N Nb N Nb N Nb N Nb N Nb N Nb N Nb N Nb N Nb N Nb N Nb N Nb N Nb N Nb N Nb N Nb N Nb N Nb N Nb N Nb N Nb N Nb N Nb N Nb N Nb N Nb N Nb N Nb N Nb N Nb N Nb N Nb N Nb N Nb N Nb N Nb N Nb N Nb N Nb N Nb N Nb N Nb N Nb N Nb N Nb N Nb N Nb N Nb N Nb N Nb N Nb N Nb N Nb N Nb N Nb N Nb N Nb N Nb N", "substrate_atoms": 72, "positions_from_the_learned_potential_A": [[-5.49, -0.78, 7.14], [-10.98, 2.41, 7.39], [-3.67, -2.78, 8.21], [-10.98, 0.12, 9.31], [-9.15, 2.21, 9.85], [-5.49, -1.94, 10.24], [-3.66, -0.05, 12.21], [-9.14, 3.1, 12.54], [-5.49, -2.12, 13.17], [-9.14, 0.81, 14.32], [-10.97, 2.89, 14.96], [-3.66, -1.27, 15.28], [-9.17, 0.66, 17.32], [-5.44, -3.55, 17.59], [-3.61, -1.42, 18.19], [-10.83, 1.64, 19.58], [-9.02, 3.78, 20.04], [-5.51, -0.6, 20.07], [-1.83, -0.78, 7.14], [-7.32, 2.41, 7.39], [-5.49, 4.52, 8.21], [-7.32, 0.12, 9.31], [-5.49, 2.21, 9.85], [-7.32, 5.36, 10.24], [-5.49, 7.26, 12.21], [-5.49, 3.1, 12.54], [-7.32, 5.18, 13.17], [-5.49, 0.81, 14.32], [-7.32, 2.89, 14.96], [-5.49, 6.04, 15.28], [-5.5, 0.67, 17.31], [-7.29, 3.73, 17.59], [-5.45, 5.83, 18.19], [-7.41, 1.46, 19.49], [-5.53, 3.51, 20.07], [-1.7, -0.51, 20.11], [-12.81, -0.78, 7.14], [-3.66, 2.41, 7.39], [-10.98, -2.78, 8.21], [-3.66, 0.12, 9.31], [-1.84, 2.21, 9.85], [-12.81, -1.94, 10.24], [-10.97, -0.05, 12.21], [-10.97, -4.21, 12.54], [-12.8, -2.12, 13.17], [-1.83, 0.81, 14.32], [-3.66, 2.89, 14.96], [-10.97, -1.27, 15.28], [-1.79, 0.67, 17.31], [-3.68, 3.68, 17.63], [-11.02, -1.48, 18.21], [-3.66, 1.46, 19.58], [-11.01, -3.74, 20.05], [-12.72, -0.46, 20.15], [-9.15, -0.78, 7.14], [-9.15, -4.89, 7.39], [-7.32, -2.78, 8.21], [-9.15, -7.18, 9.31], [-7.32, -5.09, 9.85], [-9.15, -1.94, 10.24], [-7.32, -0.05, 12.21], [-7.32, -4.21, 12.54], [-9.14, -2.12, 13.17], [-12.8, 0.81, 14.32], [-9.14, -4.41, 14.96], [-7.32, -1.27, 15.28], [-12.8, 0.67, 17.32], [-9.16, -3.59, 17.61], [-7.34, -1.47, 18.2], [-9.06, -5.72, 19.59], [-7.24, -3.62, 20.02], [-9.24, -0.69, 20.11], [-1.73, 1.45, 33.18], [-1.38, -0.52, 32.31], [-0.54, 0.61, 30.62], [-5.68, 5.95, 29.75], [-1.74, 1.45, 28.04], [-1.38, -0.52, 27.17], [-0.54, 0.61, 25.46], [-5.68, 5.94, 24.63], [-13.98, -0.25, 22.91], [-1.39, -0.57, 22.19], [-4.13, 3.14, 33.18], [-3.78, 1.17, 32.31], [-2.93, 2.29, 30.62], [-2.58, 0.33, 29.75], [-4.13, 3.14, 28.04], [-3.77, 1.17, 27.17], [-2.92, 2.29, 25.45], [-2.58, 0.33, 24.58], [-1.73, 1.45, 22.83], [-3.74, 1.19, 22.02], [-6.52, 4.82, 33.18], [-6.17, 2.85, 32.31], [-5.32, 3.98, 30.62], [-4.97, 2.01, 29.75], [-6.52, 4.82, 28.04], [-6.16, 2.85, 27.17], [-5.32, 3.97, 25.47], [-4.96, 2.01, 24.59], [-4.12, 3.14, 22.88], [-6.15, 2.89, 22.2], [-3.42, -0.79, 33.18], [-8.56, 4.54, 32.31], [-2.23, -1.64, 30.62], [-7.36, 3.7, 29.75], [-3.42, -0.8, 28.04], [-8.56, 4.54, 27.17], [-2.23, -1.64, 25.46], [-7.37, 3.69, 24.61], [-6.49, 4.8, 22.93], [-8.57, 4.52, 22.13], [-5.81, 0.89, 33.18], [-5.46, -1.08, 32.31], [-4.62, 0.05, 30.62], [-4.27, -1.92, 29.75], [-5.82, 0.89, 28.04], [-5.46, -1.08, 27.17], [-4.61, 0.04, 25.45], [-4.27, -1.93, 24.59], [-3.43, -0.8, 22.89], [-5.45, -1.1, 22.13], [-8.21, 2.58, 33.18], [-7.86, 0.61, 32.31], [-7.01, 1.73, 30.62], [-6.66, -0.24, 29.75], [-8.21, 2.57, 28.04], [-7.85, 0.61, 27.17], [-7.0, 1.73, 25.46], [-6.65, -0.23, 24.59], [-5.8, 0.91, 22.86], [-7.8, 0.64, 22.1], [-5.11, -3.04, 33.18], [-10.25, 2.29, 32.31], [-9.4, 3.42, 30.62], [-9.05, 1.45, 29.75], [-5.11, -3.05, 28.04], [-10.24, 2.29, 27.17], [-9.4, 3.41, 25.45], [-9.05, 1.45, 24.59], [-8.2, 2.55, 22.87], [-10.3, 2.24, 22.08], [-7.5, -1.36, 33.18], [-7.15, -3.33, 32.31], [-6.31, -2.2, 30.62], [-5.96, -4.17, 29.75], [-7.5, -1.36, 28.04], [-7.15, -3.33, 27.17], [-6.3, -2.21, 25.45], [-5.96, -4.18, 24.59], [-5.1, -3.08, 22.88], [-7.14, -3.3, 22.14], [-9.89, 0.33, 33.18], [-9.54, -1.64, 32.31], [-8.7, -0.52, 30.62], [-8.35, -2.48, 29.75], [-9.9, 0.33, 28.04], [-9.54, -1.64, 27.17], [-8.69, -0.52, 25.46], [-8.34, -2.48, 24.59], [-7.5, -1.33, 22.91], [-9.51, -1.62, 22.11], [-6.8, -5.29, 33.18], [-11.93, 0.04, 32.31], [-11.09, 1.17, 30.62], [-10.74, -0.8, 29.75], [-6.8, -5.29, 28.04], [-11.93, 0.04, 27.17], [-11.09, 1.17, 25.46], [-10.73, -0.8, 24.61], [-9.89, 0.34, 22.88], [-11.94, 0.0, 22.21], [-9.19, -3.6, 33.18], [-8.84, -5.57, 32.31], [-8.0, -4.45, 30.62], [-13.13, 0.89, 29.75], [-9.19, -3.61, 28.04], [-8.84, -5.57, 27.17], [-8.0, -4.45, 25.45], [-13.14, 0.89, 24.6], [-6.81, -5.31, 22.86], [-8.86, -5.6, 22.02], [-11.58, -1.92, 33.18], [-11.23, -3.89, 32.31], [-10.39, -2.76, 30.62], [-10.04, -4.73, 29.75], [-11.58, -1.92, 28.04], [-11.23, -3.89, 27.17], [-10.38, -2.77, 25.46], [-10.03, -4.73, 24.57], [-9.17, -3.61, 22.85], [-11.21, -3.84, 22.2], [-13.97, -0.23, 33.18], [-4.48, 5.1, 32.31], [-12.78, -1.08, 30.62], [-3.28, 4.26, 29.75], [-13.98, -0.24, 28.04], [-4.48, 5.1, 27.17], [-12.78, -1.08, 25.47], [-3.28, 4.26, 24.63], [-11.59, -1.91, 22.94], [-4.46, 5.11, 22.25]], "relaxed_positions_A": [[-5.49, -0.78, 7.14], [-10.98, 2.41, 7.39], [-3.67, -2.78, 8.21], [-10.98, 0.12, 9.31], [-9.15, 2.21, 9.85], [-5.49, -1.94, 10.24], [-3.66, -0.05, 12.21], [-9.14, 3.1, 12.54], [-5.49, -2.12, 13.17], [-9.14, 0.81, 14.32], [-10.97, 2.89, 14.96], [-3.66, -1.27, 15.28], [-9.13, 0.54, 17.32], [-5.47, -3.64, 17.65], [-3.67, -1.49, 18.19], [-10.96, 1.49, 20.35], [-9.14, 3.67, 20.05], [-5.51, -0.65, 20.11], [-1.83, -0.78, 7.14], [-7.32, 2.41, 7.39], [-5.49, 4.52, 8.21], [-7.32, 0.12, 9.31], [-5.49, 2.21, 9.85], [-7.32, 5.36, 10.24], [-5.49, 7.26, 12.21], [-5.49, 3.1, 12.54], [-7.32, 5.18, 13.17], [-5.49, 0.81, 14.32], [-7.32, 2.89, 14.96], [-5.49, 6.04, 15.28], [-5.53, 0.63, 17.36], [-7.34, 3.66, 17.65], [-5.52, 5.78, 18.19], [-7.44, 1.44, 19.6], [-5.61, 3.53, 20.15], [-1.77, -0.57, 20.14], [-12.81, -0.78, 7.14], [-3.66, 2.41, 7.39], [-10.98, -2.78, 8.21], [-3.66, 0.12, 9.31], [-1.84, 2.21, 9.85], [-12.81, -1.94, 10.24], [-10.97, -0.05, 12.21], [-10.97, -4.21, 12.54], [-12.8, -2.12, 13.17], [-1.83, 0.81, 14.32], [-3.66, 2.89, 14.96], [-10.97, -1.27, 15.28], [-1.84, 0.64, 17.36], [-3.71, 3.63, 17.69], [-11.01, -1.51, 18.24], [-3.68, 1.47, 19.78], [-10.99, -3.73, 20.11], [-12.88, -0.69, 20.11], [-9.15, -0.78, 7.14], [-9.15, -4.89, 7.39], [-7.32, -2.78, 8.21], [-9.15, -7.18, 9.31], [-7.32, -5.09, 9.85], [-9.15, -1.94, 10.24], [-7.32, -0.05, 12.21], [-7.32, -4.21, 12.54], [-9.14, -2.12, 13.17], [-12.8, 0.81, 14.32], [-9.14, -4.41, 14.96], [-7.32, -1.27, 15.28], [-12.86, 0.56, 17.33], [-9.14, -3.66, 17.67], [-7.31, -1.56, 18.24], [-9.06, -5.74, 19.78], [-7.22, -3.64, 20.14], [-9.22, -0.72, 20.16], [-1.66, 1.55, 33.25], [-1.3, -0.42, 32.38], [-0.46, 0.71, 30.69], [-5.6, 6.05, 29.82], [-1.66, 1.55, 28.11], [-1.3, -0.42, 27.24], [-0.47, 0.71, 25.53], [-5.6, 6.05, 24.69], [-13.91, -0.12, 22.95], [-1.32, -0.47, 22.27], [-4.05, 3.24, 33.25], [-3.7, 1.27, 32.38], [-2.85, 2.39, 30.69], [-2.5, 0.43, 29.82], [-4.05, 3.24, 28.11], [-3.69, 1.27, 27.24], [-2.85, 2.39, 25.53], [-2.5, 0.43, 24.65], [-1.66, 1.55, 22.92], [-3.68, 1.29, 22.11], [-6.44, 4.93, 33.25], [-6.09, 2.95, 32.38], [-5.25, 4.08, 30.69], [-4.89, 2.11, 29.82], [-6.44, 4.92, 28.11], [-6.09, 2.95, 27.24], [-5.24, 4.08, 25.55], [-4.88, 2.11, 24.66], [-4.03, 3.24, 22.97], [-6.06, 2.98, 22.34], [-3.34, -0.69, 33.25], [-8.48, 4.64, 32.38], [-2.15, -1.54, 30.69], [-7.29, 3.8, 29.82], [-3.35, -0.7, 28.11], [-8.48, 4.64, 27.24], [-2.15, -1.54, 25.54], [-7.29, 3.79, 24.69], [-6.42, 4.91, 23.02], [-8.5, 4.63, 22.29], [-5.74, 0.99, 33.25], [-5.38, -0.98, 32.38], [-4.54, 0.15, 30.69], [-4.19, -1.82, 29.82], [-5.74, 0.99, 28.11], [-5.38, -0.98, 27.24], [-4.54, 0.14, 25.53], [-4.2, -1.83, 24.67], [-3.35, -0.71, 22.97], [-5.39, -1.01, 22.23], [-8.13, 2.68, 33.25], [-7.78, 0.71, 32.38], [-6.93, 1.83, 30.69], [-6.58, -0.13, 29.82], [-8.13, 2.67, 28.11], [-7.77, 0.71, 27.24], [-6.93, 1.83, 25.54], [-6.57, -0.13, 24.67], [-5.72, 1.0, 22.95], [-7.71, 0.74, 22.19], [-5.03, -2.94, 33.25], [-10.17, 2.39, 32.38], [-9.33, 3.52, 30.69], [-8.97, 1.55, 29.82], [-5.03, -2.95, 28.11], [-10.17, 2.39, 27.24], [-9.32, 3.52, 25.54], [-8.96, 1.55, 24.67], [-8.11, 2.66, 22.96], [-10.22, 2.33, 22.27], [-7.42, -1.26, 33.25], [-7.07, -3.23, 32.38], [-6.23, -2.1, 30.69], [-5.88, -4.07, 29.82], [-7.43, -1.26, 28.11], [-7.07, -3.23, 27.24], [-6.23, -2.1, 25.54], [-5.88, -4.07, 24.68], [-5.02, -2.97, 22.97], [-7.1, -3.19, 22.27], [-9.81, 0.43, 33.25], [-9.46, -1.54, 32.38], [-8.62, -0.42, 30.69], [-8.27, -2.38, 29.82], [-9.82, 0.43, 28.11], [-9.46, -1.54, 27.24], [-8.61, -0.42, 25.55], [-8.27, -2.38, 24.67], [-7.42, -1.24, 22.99], [-9.42, -1.54, 22.21], [-6.72, -5.19, 33.25], [-11.86, 0.14, 32.38], [-11.01, 1.27, 30.69], [-10.66, -0.7, 29.82], [-6.72, -5.19, 28.11], [-11.85, 0.14, 27.24], [-11.01, 1.27, 25.54], [-10.66, -0.69, 24.68], [-9.8, 0.44, 22.99], [-11.78, 0.22, 22.23], [-9.11, -3.5, 33.25], [-8.76, -5.47, 32.38], [-7.92, -4.35, 30.69], [-13.05, 0.99, 29.82], [-9.11, -3.51, 28.11], [-8.76, -5.47, 27.24], [-7.92, -4.35, 25.54], [-13.06, 0.99, 24.66], [-6.73, -5.2, 22.98], [-8.81, -5.49, 22.12], [-11.5, -1.82, 33.25], [-11.15, -3.79, 32.38], [-10.31, -2.66, 30.69], [-9.96, -4.63, 29.82], [-11.51, -1.82, 28.11], [-11.15, -3.79, 27.24], [-10.31, -2.67, 25.53], [-9.96, -4.64, 24.64], [-9.11, -3.51, 22.95], [-11.15, -3.72, 22.28], [-13.89, -0.13, 33.25], [-4.4, 5.2, 32.38], [-12.7, -0.98, 30.69], [-3.21, 4.36, 29.82], [-13.9, -0.14, 28.11], [-4.4, 5.2, 27.24], [-12.7, -0.97, 25.54], [-3.2, 4.36, 24.68], [-11.52, -1.79, 22.99], [-4.41, 5.2, 22.35]], "largest_force_eV_per_A": 0.063}, "notes_on_the_results": {"warnings": ["NbSb₂ has few states at its Fermi level, which its faces, strain or doping can therefore move, and it's calculated without spin–orbit coupling."]}, "run_times": ["structure search with the learned potential PET-MAD and D3 (202 atoms): 303 s on 16 vCPUs (AMD EPYC).", "r²SCAN+rVV10 relaxation of a slab in our DFT code, 3 runs (72 to 202 atoms): 37 to 1,077 s each on 16 vCPUs (AMD EPYC).", "r²SCAN+rVV10 single point of a slab in our DFT code (202 atoms): 466 s on 60 vCPUs (AMD EPYC).", "r²SCAN+rVV10 single point of a slab in our DFT code, 2 runs (72 to 130 atoms): 128 to 130 s each on 16 vCPUs (AMD EPYC)."]}